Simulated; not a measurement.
{"formula": "MnTiO3", "space_group": "R-3", "property": "the optical frequencies, with the atoms that move in each", "method": {"name": "lattice dynamics at Γ, starting from the crystal as relaxed in r²SCAN", "program": "our DFT code", "run_in": "r²SCAN", "as_run": ["Our DFT code calculated the vibrations at Γ from displacements in r²SCAN, for the relaxed crystal, in its magnetic order."], "in_general": "The harmonic frequencies at the zone centre of the primitive cell are calculated in the ground state's own method and magnetic order, for a metal or an insulator. They leave out the longitudinal shift, anharmonicity and the rest of the zone, so they can't show that a crystal is stable. Against 15 or more crystals' measurements, r²SCAN's and HSE06's highest frequency was typically 2 or 3% off, more if soft. Our DFT code gives the force constants, or VASP the forces on displaced atoms, from which our own scripts take them. The scripts impose the crystal's symmetry and the acoustic sum rule, and find the modes."}, "notes": ["Our DFT code calculated the vibrations at Γ from displacements in r²SCAN, for the relaxed crystal, in its magnetic order."], "values": {"lowest_optical_vibration_at_Γ_in_cm⁻¹": 163, "highest_vibration_at_Γ_without_the_longitudinal_shift_in_cm⁻¹": 667}, "structure": {"cell": {"a": 5.117, "c": 14.211}, "sites": [["Mn", "6c", 0, 0, 0.1421], ["Ti", "6c", 0, 0, 0.3532], ["O", "18f", 0.0151, 0.3747, 0.922]], "relaxed_in": "r²SCAN", "starting_structure": "a measured one from the Crystallography Open Database"}, "notes_on_the_results": {"notes": ["Optical vibrations at Γ in cm⁻¹, each with the element that has the largest share of its kinetic energy: 163 (89% Mn), 195 (×2, 91% Mn), 210 (×2, 58% Mn), 222 (54% Mn), 239 (88% Ti), 264 (×2, 93% O), 283 (×2, 73% O), 326 (×2, 52% Ti), 360 (99% O), 365 (73% O), 405 (×2, 92% O), 463 (×2, 70% O), 470 (99% O), 474 (57% O), 509 (×2, 86% O), 593 (×2, 86% O), 655 (99% O), 667 (95% O). In a polar crystal these are the transverse frequencies.", "Each element's frequency in cm⁻¹, if one of its atoms moved in every primitive cell, all in step, with the other atoms held, as a root mean square over sites and directions: Mn 195, Ti 338 and O 438. The root mean square of all the frequencies at Γ, with the three acoustic ones as zero, is 382 cm⁻¹."]}, "run_times": {"this_calculation": ["Our DFT code, r²SCAN finite-difference Γ-point phonons with their ground state (10 atoms, 162 k-points, spin-polarised): 3.0 min on 16 vCPUs (AMD EPYC)."]}}